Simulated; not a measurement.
{"fragment": "CH3C(CH2)CH3", "formula": "C4H8", "covered_by": "(Cp)*, 5 in the cell, or 2.7 a nm²", "abbreviations": {"Cp": "cyclopentadienyl, C5H5"}, "face": "θ-CuAl₂(001)", "about": "Part of a network of reactions for the thermal atomic layer deposition of CuAl2 on itself. The slab was cut from the crystal at rev-vdW-DF2's lattice (a = 6.044, c = 4.870 Å), and is 7.1 Å thick, with its lowest 55% of atoms held and Al outermost. In rev-vdW-DF2 it had the lowest surface energy of 29 endings of 9 low-index faces that aren't polar, each in its smallest cell, at chemical potentials midway between those of the film's equilibria with its two neighbouring solids. In rev-vdW-DF2's tests of this slab with Cl, CO and an adatom, a finer k-mesh than the energies' moved an energy of adsorption by up to 0.07 eV (5.8%), a wider cell (where the site was the same) by 0.02 eV (1.8%), and more held layers by 0.10 eV (8.0%), where the percentages are of those energies' mean size. The film is taken to be this form of the crystal, though it may grow in another, or be amorphous.", "method": "Plane-wave PAW DFT in our DFT code. rev-vdW-DF2 made the structures and vibrations, from starts that learned potentials proposed, and r²SCAN+rVV10, optB88-vdW and RPBE are single points on those structures. optB88-vdW is close kin to rev-vdW-DF2, so their agreement shows little. RPBE has no dispersion, so it binds large fragments too weakly, to the slab and to each other. A star marks what is adsorbed. Energies are electronic, with no zero-point energy unless they say so. PET-MAD ran with D3 dispersion. The slab is Al80Cu30, with its lowest 60 atoms held, in a cell of 1.83 nm² by 27.5 Å, with a dipole correction. Its k-mesh is 2×2 shifted for structures and 3×3 for energies, which are extrapolated from a Gaussian smearing of 0.2 eV. Each energy had a search for lower electronic states. rev-vdW-DF2's also tested for a magnet, and the other methods have spin only where it found one. In a bond or a structure the slab's atoms are marked (s) and the layer's (l), and z is from the slab's highest atom under the layer alone. Atoms count as bonded within 1.22 times the sum of their covalent radii plus 0.1 Å, and hollows of different stacking aren't told apart. Wavenumbers are with the slab held still, so by the reduced mass the stretch of a bond to one of its atoms is too low, by up to about half where that atom is much the lighter. The layer is held still too, so the stretch of a heavy atom's bond to one of its light atoms can be several times too low. The layer's copies are spectators, and whatever the equation names is added to them. Every structure has that same count, which stay whole on the slab but are arranged anew, and its energy is taken against the layer alone, as its own search arranged it, which needn't be the lowest way. What is added can squeeze the spectators into the rest of a small cell, which can cost more than on a wide face at this coverage. Only a metal atom that is added, bare or in a complex, may bond to spectators, and not if one of its ligands is their like. Any other bond to one counts as another species, and so as another step. Whether such a layer would form, or last at a process's temperature, isn't tested here.", "the_layer_alone_in_rev-vdW-DF2": {"copies_by_their_bonds": {"C to 1 Al (×3)": 4, "C to 1 Al (×2)": 1}}, "known_errors": ["Against 9 binding energies of H, O and small molecules on Ru, Rh and Ir, derived from measurements, the mean absolute error was 0.33 eV (29% of the mean size) in rev-vdW-DF2, 0.49 (43%) in r²SCAN+rVV10, 0.33 (29%) in optB88-vdW and 0.29 (25%) in RPBE. In rev-vdW-DF2, all of them were too strong. RPBE's error is mostly that of NH₃ and two alkanes, which it binds too weakly or not at all. In rev-vdW-DF2, 7 differences between them of over 0.2 eV (0.61 on average) were 25% off, and 100% had the right sign. So rev-vdW-DF2 missed our pass mark (0.2 eV and 25%, with differences under 50% off and 85% right in sign). Trends between faces are barely tested. No measured case had a halogen, a precursor or a large ligand, or was on Mo or a compound.", "That check is of clean faces. Among spectators only two values were checked, water's binding among O on Ru and CO's barrier to burning among O on Rh (with 0.44 of a layer, against the measured 0.5), and the mean absolute error was 0.18 eV (20% of the mean size) in rev-vdW-DF2, 0.33 (37%) in r²SCAN+rVV10, 0.18 (21%) in optB88-vdW and 0.27 (30%) in RPBE. These are too few for a pass.", "A lower arrangement may exist. A fragment that is no step's reactant has seldom had such a start.", "Of 161 random states and tops on covered faces, a search twice as long from another seed found one lower by over 0.1 eV for 29 (18%), by 1.12 eV at most, and only a higher one for 25. It found one for 1 of the 2 that had none.", "In 14 random cases with no spin in the narrower cells, VASP's r²SCAN+rVV10 gave the saddles' heights over their two ends within 0.008 eV of this program's on average (1.0% of their mean size), and 0.04 eV at worst."], "search": "The learned potential PET-MAD relaxed 122 starts, and then 64 changes to the lowest. Some were set aside, as one of the slab's atoms left its site (3 starts); a spectator rose out of contact with the slab (3 starts). Another learned potential relaxed the lowest again. DFT relaxed 4 of the proposed structures.", "reaction": "CH3C(CH2)CH3(g) → CH3C(CH2)CH3*", "its_energy_eV": {"covered": {"rev-vdW-DF2": -0.48, "r²SCAN+rVV10": -0.6, "optB88-vdW": -0.66, "RPBE": 0.33, "range": "0.99 eV, 191% of their mean size (0.18 eV without RPBE)", "signs": "differ, but only by RPBE's"}, "clean": {"rev-vdW-DF2": -0.97, "r²SCAN+rVV10": -1.15, "optB88-vdW": -1.04, "RPBE": -0.12}}, "rise_from_the_clean_face_eV": {"rev-vdW-DF2": 0.49, "r²SCAN+rVV10": 0.55, "optB88-vdW": 0.38, "RPBE": 0.45, "range": "0.17 eV, 36% of their mean size (0.17 eV without RPBE)", "signs": "agree"}, "in_rev-vdW-DF2": {"bonded": "it lies clear of the slab", "bonded_on_the_clean_face": "C to 1 Al (×2)", "bonds_to_the_slab_Å": "none, and the nearest contact is 3.55 Å", "own_bonds_Å": {"C1–C4": 1.34, "C4–C5": 1.5, "C4–C9": 1.5}, "bader_charge_e": -0.01, "bader_charges_e": {"C1": -0.08, "C4": -0.01, "C5": 0.02, "C9": 0.02}, "work_function_eV": {"the_layer_alone": 4.18, "with_it": 4.13}, "wavenumbers_cm-1": "27 46 56 67 87 109 190 225 378 430 432 693 808 859 934 961 984 1052 1065 1263 1358 1362 1385 1417 1429 1437 1447 1652 2919 2925 2965 2972 3011 3021 3031 3116", "to_the_nearest_spectators_Å": ["H2–H(l) 2.19", "H3–H(l) 2.31", "H3–H(l) 2.39"], "structure_Å": "C1 0.00 0.00 3.40; H2 -0.99 -0.17 2.98; H3 0.83 -0.58 2.99; C4 0.20 0.87 4.41; C5 -0.93 1.67 5.00; H6 -1.01 1.48 6.08; H7 -1.89 1.44 4.53; H8 -0.73 2.75 4.89; C9 1.55 1.10 5.00; H10 1.85 2.15 4.89; H11 1.54 0.89 6.09; H12 2.32 0.46 4.54; H(l) -3.09 -0.18 2.34; H(l) 0.43 -2.85 3.22; H(l) 2.64 -2.05 2.45"}, "notes": ["Some of the clean face's values are from a cell of another width.", "CH3C(CH2)CH3* is bound differently on the clean face (C to 1 Al (×2)), so the two faces' values are of unlike states."], "run_times": ["a search for a fragment's layers with the learned potential PET-MAD (260 atoms): 10,960 s on 16 vCPUs (AMD EPYC).", "anneals by molecular dynamics, and relaxations with a learned potential, and not DFT (160 atoms): 106 s on one shared H100.", "relaxations with a learned potential, and not DFT, 2 runs (160 to 172 atoms): 2 to 3 s each on one shared H100.", "rev-vdW-DF2 relaxation of a slab in our DFT code, 8 runs (160 to 172 atoms): 203 to 868 s each on 16 vCPUs (AMD EPYC, Intel Xeon).", "rev-vdW-DF2 single point on a slab in our DFT code, with a search for lower electronic states, 4 runs (160 to 172 atoms): 75 to 519 s each on 16 vCPUs (AMD EPYC, Intel Xeon).", "a search for a fragment's poses with the learned potential PET-MAD (122 atoms): 980 s on 16 vCPUs (Intel Xeon).", "a search for a fragment's poses among spectators with the learned potential PET-MAD (172 atoms): 2,034 s on 16 vCPUs (Intel Xeon).", "r²SCAN+rVV10 single point on a slab in our DFT code, with a search for lower electronic states, 2 runs (160 to 172 atoms): 264 to 317 s each on 16 vCPUs (AMD EPYC).", "optB88-vdW single point on a slab in our DFT code, with a search for lower electronic states, 2 runs (160 to 172 atoms): 106 to 125 s each on 16 vCPUs (AMD EPYC, Intel Xeon).", "RPBE single point on a slab in our DFT code, with a search for lower electronic states, 2 runs (160 to 172 atoms): 70 to 188 s each on 16 vCPUs (AMD EPYC, Intel Xeon).", "rev-vdW-DF2 force constants of an adsorbate by finite differences in our DFT code, 2 runs (172 atoms): 2,093 to 2,954 s each on 16 vCPUs (Intel Xeon)."]}